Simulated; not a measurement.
{"formula": "Ga2GeSe", "space_group": "I-42d", "property": "surface energy and band edges", "of": {"face": "(1 0 1)", "termination": "half a plane of Ga, with Se at 0.64 Å beneath it as cut"}, "method": {"name": "r²SCAN on a slab, with HSE06 for the band edges that are marked so", "program": "dft", "known_error": "In our tests on ten faces, ionisation energies were on average 0.4 eV off in HSE06 and 0.8 in r²SCAN, and up to 1.1 and 1.7 too low (MgO), and seven faces' affinities 0.3 and 0.4 eV off on average, and up to 0.9 and 1.2; the surface energy is untested."}, "notes": ["The band edges are the crystal's own, and leave out the face's states in the gap.", "The cut leaves half of one plane on each side, and a face that ends in a whole plane can have very different values.", "The cut breaks 8.1 Ga–Se (2.56 Å) and 2.7 Ga–Ge (2.42 Å) bonds per nm², for the two new faces together.", "The slab is bare and stoichiometric. A learned potential (PET-OMat) chose its cut and starting positions, from which r²SCAN relaxed it, with its middle held. A reconstruction may have been missed."], "caution": "Some of these results are doubtful; see the notes after them.", "values": {"surface_energy_J_per_m2": 0.78, "ionisation_energy_eV": 4.97, "electron_affinity_eV": 4.13, "ionisation_energy_hse06_eV": 5.11, "electron_affinity_hse06_eV": 3.91, "gap_at_face_eV": 0.56, "filled_surface_states_above_valence_top_eV": 0.28, "tensile_surface_stress_averaged_over_directions_N_per_m": 1.7, "outer_atoms_move_out_from_slab_middle_A": {"Ga": -0.6}}, "structure": {"cell": {"a": 5.728, "c": 11.579}, "sites": [["Ga", "8d", 0.2283, 0.25, 0.125], ["Ge", "4a", 0, 0, 0], ["Se", "4b", 0, 0, 0.5]], "relaxed_in": "r²SCAN", "starting_structure": "a calculated one from the Alexandria database", "slab": {"atoms": 64, "thickness_A": 20.5, "surface_cell": {"a": 5.73, "b": 12.92, "gamma": 90.0}}}, "ground_state": {"method": "r²SCAN", "program": "dft", "energy_above_hull_meV_per_atom": 0, "magnetic_order": "none"}, "notes_on_the_results": {"notes": ["Relaxing forms new Ge–Se bonds of 2.70 Å.", "It moves Ga atoms by up to 1.5 Å, so the values are of a face that has rearranged, and may no longer end as it was cut.", "Another cut of this face gives 0.75 J/m², as the mean of its two sides.", "Another cut of this face, which the learned potential puts about as low or lower, wasn't calculated to the end or failed a check.", "The remaining notes are on the crystal's structure and ground state.", "At its size, the gap in r²SCAN is typically 20 to 40% too narrow, by our tests, and can be under half the real one."]}, "run_times": {"this_property": ["The learned potential PET-OMat, first guess at the structure, which DFT may not use (8 atoms): 14 s on 4 vCPUs (AMD EPYC).", "The learned potential PET-OMat, screening and relaxations of candidate slabs, 3 runs (at most 128 atoms): from 66 s (1 face) to 5.5 min (13 faces) on 16 vCPUs, summing to 8.0 min.", "r²SCAN relaxation in a fixed cell, 8 runs (cell with vacuum): from 25 s (24 atoms, 16 k-points, 4 steps) to 2.9 min (48 atoms, 12 k-points, 11 steps) on 16 vCPUs (AMD EPYC), summing to 12 min.", "r²SCAN single point, 9 runs: from 16 s (8 atoms, 144 k-points) to 2.6 min (8 atoms, 1,040 k-points) on 4 vCPUs (AMD EPYC), summing to 7.4 min.", "r²SCAN single point, 14 runs: from 16 s (24 atoms, 25 k-points, cell with vacuum) to 5.6 min (64 atoms, 48 k-points, cell with vacuum) on 16 vCPUs (AMD EPYC), summing to 18 min.", "r²SCAN single point with band energies, 4 runs (cell with vacuum): from 54 s (32 atoms, 25 k-points, bands at 28 k-points) to 2.4 min (64 atoms, 15 k-points, bands at 18 k-points) on 16 vCPUs (AMD EPYC), summing to 6.7 min.", "r²SCAN single point with band energies, 2 runs (8 atoms, bands at 1 k-point): 8 s (75 k-points) and 8 s (5×5×5 k-mesh) on 4 vCPUs (AMD EPYC).", "HSE06 single point with band energies (8 atoms, 75 k-points, bands at 1 k-point): 27 s on 16 vCPUs (AMD EPYC).", "HSE06 single point, 3 runs (cell with vacuum): from 5.8 min (24 atoms, 9 k-points) to 58 min (48 atoms, 6 k-points) on 16 vCPUs (AMD EPYC), summing to 71 min.", "HSE06 single point (48 atoms, 6 k-points, cell with vacuum): 34 min on 32 vCPUs (AMD EPYC).", "Together these used 50 vCPU-hours.", "These runs were for 5 cuts of its faces together."]}}